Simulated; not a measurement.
{"fragment": "NH2", "formula": "H2N", "covered_by": "O*, 14 in the cell, or 13.8 a nm²", "face": "Ru(0001)", "about": "Part of a network of reactions for the thermal atomic layer deposition of Ru on itself. The slab was cut from the crystal at rev-vdW-DF2's lattice (a = 2.711, c = 4.276 Å), and is 6.4 Å thick, with its lowest 50% of atoms held. In rev-vdW-DF2's tests of this slab with Cl, CO and an adatom, a finer k-mesh than the energies' moved an energy of adsorption by up to 0.01 eV (0.5%), a wider cell (where the site was the same) by 0.01 eV (0.6%), and more held layers by 0.07 eV (3.3%), where the percentages are of those energies' mean size.", "method": "Plane-wave PAW DFT in our DFT code. rev-vdW-DF2 made the structures and vibrations, from starts that learned potentials proposed, and r²SCAN+rVV10, optB88-vdW and RPBE are single points on those structures. optB88-vdW is close kin to rev-vdW-DF2, so their agreement shows little. RPBE has no dispersion, so it binds large fragments too weakly, to the slab and to each other. A star marks what is adsorbed. Energies are electronic, with no zero-point energy unless they say so. PET-MAD ran with D3 dispersion. The slab is Ru64, with its lowest 32 atoms held, in a cell of 1.02 nm² by 22.5 Å, with a dipole correction. Its k-mesh is 2×2 shifted for structures and 3×3 shifted for energies, which are extrapolated from a Gaussian smearing of 0.2 eV. Each energy had a search for lower electronic states. rev-vdW-DF2's also tested for a magnet, and the other methods have spin only where it found one. In a bond or a structure the slab's atoms are marked (s) and the layer's (l), and z is from the slab's highest atom under the layer alone. Atoms count as bonded within 1.22 times the sum of their covalent radii plus 0.1 Å, and hollows of different stacking aren't told apart. Wavenumbers are with the slab held still, so by the reduced mass the stretch of a bond to one of its atoms is too low, by up to about half where that atom is much the lighter. The layer is held still too, so the stretch of a heavy atom's bond to one of its light atoms can be several times too low. The layer's copies are spectators, and whatever the equation names is added to them. Every structure has that same count, which stay whole on the slab but are arranged anew, and its energy is taken against the layer alone, as its own search arranged it, which needn't be the lowest way. What is added can squeeze the spectators into the rest of a small cell, which can cost more than on a wide face at this coverage. Only a metal atom that is added, bare or in a complex, may bond to spectators, and not if one of its ligands is their like. Any other bond to one counts as another species, and so as another step. Whether such a layer would form, or last at a process's temperature, isn't tested here.", "the_layer_alone_in_rev-vdW-DF2": {"copies_by_their_bonds": {"O to 3 Ru": 14}}, "known_errors": ["Against 9 binding energies of H, O and small molecules on Ru, Rh and Ir, derived from measurements, the mean absolute error was 0.33 eV (29% of the mean size) in rev-vdW-DF2, 0.49 (43%) in r²SCAN+rVV10, 0.33 (29%) in optB88-vdW and 0.29 (25%) in RPBE. In rev-vdW-DF2, all of them were too strong. RPBE's error is mostly that of NH₃ and two alkanes, which it binds too weakly or not at all. In rev-vdW-DF2, 7 differences between them of over 0.2 eV (0.61 on average) were 25% off, and 100% had the right sign. So rev-vdW-DF2 missed our pass mark (0.2 eV and 25%, with differences under 50% off and 85% right in sign). Trends between faces are barely tested. No measured case had a halogen, a precursor or a large ligand, or was on Mo or a compound.", "That check is of clean faces. Among spectators only two values were checked, water's binding among O on Ru and CO's barrier to burning among O on Rh (with 0.44 of a layer, against the measured 0.5), and the mean absolute error was 0.18 eV (20% of the mean size) in rev-vdW-DF2, 0.33 (37%) in r²SCAN+rVV10, 0.18 (21%) in optB88-vdW and 0.27 (30%) in RPBE. These are too few for a pass.", "A lower arrangement may exist. A fragment that is no step's reactant has seldom had such a start.", "Of 161 random states and tops on covered faces, a search twice as long from another seed found one lower by over 0.1 eV for 29 (18%), by 1.12 eV at most, and only a higher one for 25. It found one for 1 of the 2 that had none.", "In 14 random cases with no spin in the narrower cells, VASP's r²SCAN+rVV10 gave the saddles' heights over their two ends within 0.008 eV of this program's on average (1.0% of their mean size), and 0.04 eV at worst."], "search": "The learned potential PET-MAD relaxed 72 starts, and then 32 changes to the lowest. Some were set aside, as it bonded to a spectator (19 starts). Another learned potential relaxed the lowest again. DFT relaxed 3 of the proposed structures.", "reaction": "NH3(g) → NH2* + 0.5 H2(g)", "its_energy_eV": {"covered": {"rev-vdW-DF2": 0.39, "r²SCAN+rVV10": 0.22, "optB88-vdW": 0.4, "RPBE": 1.22, "range": "1.00 eV, 179% of their mean size (0.18 eV without RPBE)", "signs": "agree"}, "clean": {"rev-vdW-DF2": -0.75, "r²SCAN+rVV10": -0.81, "optB88-vdW": -0.73, "RPBE": -0.18}}, "rise_from_the_clean_face_eV": {"rev-vdW-DF2": 1.14, "r²SCAN+rVV10": 1.04, "optB88-vdW": 1.13, "RPBE": 1.4, "range": "0.36 eV, 31% of their mean size (0.10 eV without RPBE)", "signs": "agree"}, "in_rev-vdW-DF2": {"bonded": "N to 2 Ru", "bonded_on_the_clean_face": "N to 2 Ru", "bonds_to_the_slab_Å": {"N1–Ru(s)": [2.05, 2.07]}, "own_bonds_Å": {"N1–H2": 1.03, "N1–H3": 1.03}, "bader_charge_e": -0.14, "bader_charges_e": {"N1": -0.96, "H2": 0.41, "H3": 0.41}, "work_function_eV": {"the_layer_alone": 6.62, "with_it": 5.94}, "wavenumbers_cm-1": "286 421 528 725 790 833 1516 3312 3412", "to_the_nearest_spectators_Å": ["H2–O(l) 2.42", "N1–O(l) 2.43", "N1–O(l) 2.65"], "structure_Å": "N1 0.00 0.00 1.66; H2 -0.70 -0.55 2.17; H3 0.62 0.49 2.31; Ru(s) -0.51 1.29 0.12; Ru(s) 0.82 -0.90 0.00; O(l) -1.86 -2.42 1.17; O(l) 0.89 2.21 1.17; O(l) 0.84 -2.47 1.18"}, "run_times": ["a search for a fragment's layers with the learned potential PET-MAD (82 atoms): 707 s on 16 vCPUs (AMD EPYC).", "anneals by molecular dynamics, and relaxations with a learned potential, and not DFT (78 atoms): 85 s on one shared H100.", "relaxations with a learned potential, and not DFT, 2 runs (78 to 81 atoms): 1 s each on one shared H100.", "rev-vdW-DF2 relaxation of a slab in our DFT code, 7 runs (78 to 81 atoms): 42 to 140 s each on 16 vCPUs (AMD EPYC, Intel Xeon).", "rev-vdW-DF2 single point on a slab in our DFT code, with a search for lower electronic states, 3 runs (78 to 81 atoms): 23 to 254 s each on 16 vCPUs (AMD EPYC).", "a search for a fragment's poses with the learned potential PET-MAD (67 atoms): 60 s on 16 vCPUs (AMD EPYC).", "a search for a fragment's poses among spectators with the learned potential PET-MAD (81 atoms): 326 s on 16 vCPUs (Intel Xeon).", "r²SCAN+rVV10 single point on a slab in our DFT code, with a search for lower electronic states, 2 runs (78 to 81 atoms): 111 to 200 s each on 16 vCPUs (AMD EPYC, Intel Xeon).", "optB88-vdW single point on a slab in our DFT code, with a search for lower electronic states, 2 runs (78 to 81 atoms): 42 to 111 s each on 16 vCPUs (AMD EPYC, Intel Xeon).", "RPBE single point on a slab in our DFT code, with a search for lower electronic states, 2 runs (78 to 81 atoms): 42 to 86 s each on 16 vCPUs (AMD EPYC, Intel Xeon).", "rev-vdW-DF2 force constants of an adsorbate by finite differences in our DFT code (81 atoms): 816 s on 16 vCPUs (Intel Xeon)."]}